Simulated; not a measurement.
{"material": "amorphous Al₅₃La₃₈Zr₉ oxide", "nominal_atomic_percent": {"Al": 20.83, "La": 14.93, "O": 60.71, "Zr": 3.54}, "how_its_cells_were_made": "The learned potential PET-MAD-S 1.6 cooled 6 melts of about 100 atoms (starting temperature 3700 to 4100 K) at 80 to 91 K/ps, with its pressure corrected to DFT's, to 45% of their starting temperature, and then to 300 K in a few ps. VASP, in r²SCAN+rVV10 without spin, then relaxed each glass's atoms and volume at 0 K. Springs kept the hot anions from pairing. So fast a quench leaves more disorder than a real glass has, and the composition may really crystallise or unmix.", "cell": "Number 6 of 6. One cell's values scatter about the glass's.", "atoms_in_the_cell": {"Al": 21, "La": 15, "O": 60, "Zr": 3}, "structure": {"method": "A learned potential's quench, last relaxed in r²SCAN+rVV10 by our DFT code.", "cubic_cell_side_angstrom": 11.078, "positions_angstrom": {"Al": [[3.11, 6.13, 5.98], [0.81, 0.26, 3.1], [5.38, 8.95, 1.3], [1.73, 2.86, 2.56], [6.62, 6.38, 3.35], [8.63, 4.22, 4.0], [10.02, 3.03, 1.86], [4.24, 7.75, 3.72], [6.72, 1.16, 10.37], [1.91, 0.77, 6.32], [4.31, 2.52, 6.64], [0.73, 11.08, 9.2], [9.51, 0.16, 0.04], [7.26, 6.83, 11.04], [7.52, 3.38, 6.7], [0.49, 2.46, 10.89], [9.29, 6.31, 1.68], [0.07, 6.66, 7.02], [6.2, 1.99, 4.79], [10.69, 9.11, 1.99], [2.29, 9.28, 0.59]], "La": [[1.73, 3.88, 8.26], [5.32, 4.7, 8.8], [3.68, 5.75, 0.72], [3.82, 0.6, 9.55], [2.73, 7.82, 8.85], [7.93, 7.03, 6.51], [6.76, 3.34, 1.25], [8.03, 0.18, 3.07], [8.93, 4.35, 9.44], [7.96, 0.16, 7.22], [4.34, 0.48, 2.49], [4.67, 9.74, 6.0], [9.82, 8.27, 9.44], [10.91, 9.56, 5.82], [0.41, 5.77, 3.98]], "O": [[7.64, 7.39, 9.16], [1.12, 10.85, 7.51], [2.14, 1.17, 2.29], [6.62, 0.29, 5.15], [7.96, 5.83, 4.36], [6.14, 5.4, 10.95], [4.96, 7.06, 8.88], [1.68, 9.89, 10.1], [8.65, 2.67, 2.96], [6.07, 2.34, 6.81], [9.53, 0.46, 5.47], [0.71, 3.51, 1.25], [6.22, 10.04, 2.34], [8.92, 3.64, 0.54], [5.2, 1.43, 0.19], [10.34, 10.25, 3.29], [1.88, 3.93, 3.99], [3.82, 2.81, 8.34], [9.17, 9.19, 7.29], [2.36, 7.56, 0.25], [6.36, 8.39, 11.07], [3.04, 5.27, 9.61], [9.09, 6.45, 11.0], [5.8, 7.45, 4.51], [3.42, 3.61, 2.05], [6.5, 10.93, 9.21], [6.97, 2.8, 9.74], [1.39, 0.08, 4.81], [0.05, 2.02, 3.37], [3.42, 7.73, 6.5], [3.79, 9.41, 3.91], [4.71, 7.49, 2.04], [6.18, 1.79, 2.99], [10.47, 7.22, 5.5], [9.87, 6.07, 8.01], [9.78, 4.87, 2.61], [10.52, 7.41, 2.32], [3.61, 0.84, 6.68], [11.06, 3.57, 9.65], [0.59, 8.06, 7.92], [9.72, 9.58, 0.62], [7.36, 3.34, 4.96], [10.5, 1.41, 0.77], [3.18, 6.3, 4.16], [10.06, 11.01, 9.45], [3.95, 4.56, 6.22], [5.59, 4.96, 2.97], [6.57, 8.98, 7.07], [4.19, 9.64, 8.52], [7.27, 4.91, 7.46], [8.98, 2.52, 7.13], [1.26, 9.77, 1.92], [7.55, 6.71, 1.86], [1.47, 5.71, 6.57], [1.09, 2.33, 6.47], [1.53, 1.49, 9.83], [7.93, 0.74, 0.49], [3.96, 9.89, 0.67], [10.05, 4.16, 5.09], [4.45, 2.44, 4.8]], "Zr": [[10.46, 2.24, 5.43], [6.02, 8.74, 9.01], [3.94, 4.22, 3.92]]}}, "density": {"method": "The volume that VASP's r²SCAN+rVV10 gave after the learned potential's quench.", "known_error": "It was 4% from the measured density (root mean square) in 45 oxide glasses and dense films.", "g_per_cm3": 4.74}, "thermal_conductivity": {"method": "Calculated by the harmonic theory of Allen and Feldman, in r²SCAN+rVV10 without spin, by our plane-wave PAW DFT code. That relaxed the cell's atoms again at its volume, to 0.003 eV/Å, and found its force constants by perturbation theory, at 500 eV and Γ. They were interpolated to 4×4×4 wavevectors, with the long-ranged forces of the Born charges. A mode's diffusivity sums its couplings to the others by the heat flux, and we gave that sum's delta function a Gaussian's standard deviation of 1.2 meV, which is four spacings of the lower half of the modes. The modes have Bose–Einstein statistics, and the structure is frozen at every temperature. Anharmonicity, the long free paths of sound waves, any electrons' heat and a film's interfaces are left out.", "known_error": "It usually reads low, and it failed its check on films. For about 55 bulk oxide glasses at room temperature, it gave a median 0.8 of the measured value, and 0.65 to 1.1 for eight in ten. About a quarter of those were measured as diffusivities, which we multiplied by our own heat capacities. For 19 oxide and nitride films the median was 0.8 too, but that range was 0.5 to 1.6, and it predicted the changes between one laboratory's films no better than assuming none. In–Zn and In–Ga–Zn oxides read 0.45 to 0.75, and no oxide of Hf or Zr could be checked. Other temperatures are nearly unchecked, and the cold values can be much lower still, as Si₃N₄'s was at 100 K.", "at_300_k_w_per_m_k": 0.797, "along_x_y_and_z_at_300_k_w_per_m_k": [0.816, 0.791, 0.784], "by_temperature_w_per_m_k": {"100 K": 0.384, "150 K": 0.541, "200 K": 0.656, "250 K": 0.738, "300 K": 0.797, "400 K": 0.872, "500 K": 0.914, "600 K": 0.94}}, "dielectric_response": {"method": "Perturbation theory in r²SCAN+rVV10 by our DFT code, on a shifted 2×2×2 mesh, with the ions' part from the harmonic modes at Γ. One soft mode can dominate that part in a cell.", "known_error": "These weren't themselves checked against measurements. In 356 oxide cells both constants were a median 2% above those of a method in VASP, whose static constant erred by about 25% against measured oxides. That one was 1.6 to 1.8 times too high for five of nine films with much La or Zr, and only 0.4 to 0.6 of the four highest measured constants, those of Nb₂O₅, SrTa₂O₆, LaLuO₃ and a bismuth borate.", "electronic_dielectric_constant": 3.5, "static_dielectric_constant": 17.0, "mean_born_charges_e": {"Al": 2.7, "La": 4.01, "O": -2.18, "Zr": 4.61}}, "run_times": ["r²SCAN+rVV10 relaxation, perturbation theory with a field and Allen–Feldman sums in our DFT code (99 atoms): 467 s on 16 vCPUs (AMD EPYC)."]}